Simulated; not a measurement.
{"formula": "NpHBr2", "space_group": "P6_3/mmc", "property": "altermagnetism and spin splitting", "method": {"name": "r²SCAN+rVV10", "program": "dft", "known_error": "Its classing of a given order agreed with a second analysis for all 137 antiferromagnets in our tests, so it is as sure as the calculated order and structure."}, "notes": ["These values belong to the calculated collinear order, which may well not be the real one, and another order would have others.", "The values leave out spin–orbit coupling.", "The remaining notes are on the crystal's structure and ground state.", "A partly filled 5f shell has several states in r²SCAN, and a calculation can end in one that is up to 0.1 eV per atom above the lowest, with another gap and another ranking of the magnetic orders.", "The moments on neptunium are the spins alone, without the orbital moment, which opposes the spin and is usually as large or larger. The real moments on neptunium, and their order, may be quite different, or they may vanish.", "r²SCAN puts the filled 5f levels of neptunium too high and the empty ones too low, so the real gap may be much wider than r²SCAN's, as it was by 1.5 to 2 eV in our tests of three dioxides.", "With spin–orbit coupling a gap in r²SCAN+rVV10 is usually too narrow, so it needn't be nearer the real one than the gap without.", "r²SCAN+rVV10 can choose the wrong magnetic order, or give one to a crystal that really has none."], "caution": "The crystal's structure or ground state is in some doubt; see the notes after the results.", "structure": {"cell": {"a": 3.961, "c": 13.968}, "sites": [["Np", "2b", 0, 0, 0.25], ["H", "2c", "1/3", "2/3", 0.25], ["Br", "4f", "1/3", "2/3", 0.6109]], "relaxed_in": "r²SCAN+rVV10", "starting_structure": "a calculated one from the Open Quantum Materials Database"}, "values": {"is_altermagnet": false, "largest_spin_moment_within_a_sphere_μB": 3.31}, "ground_state": {"method": "r²SCAN+rVV10", "program": "dft", "energy_above_hull_meV_per_atom": 6, "magnetic_order": "antiferromagnetic"}, "notes_on_the_results": {"notes": ["In the calculated order, spins are opposed in 2/3 of the Np–Np pairs at 3.96 Å. The real crystal's pattern can be another.", "It isn't an altermagnet, since a translation takes one spin's atoms to the other's, which makes the two spins' bands the same at every k-point. None of the orders that were searched is one.", "The remaining notes are on the crystal's structure and ground state.", "In its magnetic order, a distortion shifts atoms by up to 0.01 Å, which is averaged out in the structure that is given."]}}